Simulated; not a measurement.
{"formula": "Tl2TiS3", "space_group": "P2_1/m", "property": "relaxed structure and formation energy", "method": {"name": "r²SCAN+rVV10", "program": "our DFT code", "known_error": "On layered crystals in our tests, it missed measured formation enthalpies by 0.08 eV per atom and volumes by 1.9% on average. Its competing phases and elements may have used any of our builds. Put on one zero, their energies agreed within 0.13 meV per atom in nine of ten, but about one magnetic run in fifty ended in another state."}, "notes": ["A learned potential took the relaxation's first steps, and DFT finished it. No distortion of lower symmetry was looked for, except any that an order of spins or orbitals brings, so the crystal may be unstable against one.", "The values with spin–orbit coupling rest on a further run, with no atom moved. All the others leave it out. In our tests on six compounds, our DFT code and VASP differed by 0.01 eV per atom on average in the coupling's effect on the formation energy.", "The hull is built from a list of measured and predicted phases of these elements, in the same method. Most of those were relaxed by a learned potential and then loosely by DFT, which in a few left the potential's cell as it was.", "In our tests the cohesive energies of 22 transition metals missed by 0.4 eV per atom on average, and a compound carries its elements' errors in proportion.", "Without spin–orbit coupling, which lowers free atoms of Tl, Pb, Bi and Po, the cohesive energy is too high.", "A label such as Tl1 counts that element's sites, in the structure's order.", "The formation energy is relative to hcp Tl, ω-Ti (lower in r²SCAN+rVV10 than its usual form) and orthorhombic S₈."], "caution": "Some of these results are doubtful; see the notes after them.", "structure": {"cell": {"a": 7.779, "b": 3.593, "c": 10.089, "beta": 98.72}, "sites": [["Tl", "2e", 0.0701, 0.25, 0.1566], ["Tl", "2e", 0.7442, 0.25, 0.504], ["Ti", "2e", 0.4062, 0.25, 0.8373], ["S", "2e", 0.1421, 0.25, 0.6957], ["S", "2e", 0.4614, 0.25, 0.2786], ["S", "2e", 0.6817, 0.25, 0.0179]], "relaxed_in": "r²SCAN+rVV10", "before_relaxation": {"source": "a guess, made by putting other elements into another crystal's structure, and relaxing or resizing it with learned potentials", "space_group": "P2_1/m", "cell": {"a": 7.826, "b": 3.632, "c": 10.267, "beta": 98.21}, "sites": [["Tl", "2e", 0.0703, 0.25, 0.1572], ["Tl", "2e", 0.74, 0.25, 0.4937], ["Ti", "2e", 0.4099, 0.25, 0.8406], ["S", "2e", 0.1489, 0.25, 0.7012], ["S", "2e", 0.4606, 0.25, 0.2742], ["S", "2e", 0.6802, 0.25, 0.0174]]}}, "values": {"formation_energy_eV_per_atom": -1.001, "energy_above_hull_meV_per_atom": 2, "cohesive_energy_eV_per_atom": 4.14, "band_gap_eV": 0.5, "gap_is_direct": false, "least_direct_gap_eV": 0.55, "density_g_per_cm3": 6.59, "volume_Å3_per_atom": 23.23, "magnetic_order": "none", "formation_energy_with_spin_orbit_eV_per_atom": -0.956, "band_gap_with_spin_orbit_eV": 0.48, "least_direct_gap_with_spin_orbit_eV": 0.54, "dimensions_of_bonding": 2, "is_polar": false, "nearest_neighbours_Å": {"Ti–S": 2.32, "Tl–S": 2.91}, "neighbours": {"Tl1": "6 S at 2.99 to 3.33 Å and 4 Tl (2 at 3.59 and 2 at 3.65 Å)", "Tl2": "6 S (3 at 2.91 to 2.93 and 3 at 3.39 to 3.42 Å) and 2 Tl at 3.59 Å", "Ti": "6 S at 2.32 to 2.59 Å [TiS₆ octahedron, uneven bonds, angles 82 to 96°]", "S1": "1 Ti at 2.32 Å and 5 Tl (2 at 2.93, 2 at 2.99 and 1 at 3.39 Å)", "S2": "2 Ti at 2.45 Å (94° apart) and 4 Tl (1 at 2.91, 1 at 3.11 and 2 at 3.42 Å)", "S3": "3 Ti (2 at 2.48 and 1 at 2.59 Å) and 3 Tl (1 at 3.13 and 2 at 3.33 Å)"}, "shortest_distances_of_other_pairs_Å": {"Ti–Ti": 3.59, "Tl–Ti": 3.9}, "lowest_mixture_of_other_formulas": [{"formula": "Tl4TiS4", "space_group": "P2_1/c", "share_of_atoms": 0.75, "formation_energy_eV_per_atom": -0.832, "structure_is_from": "the Materials Project"}, {"formula": "TiS2", "space_group": "P-3m1", "share_of_atoms": 0.25, "formation_energy_eV_per_atom": -1.515, "structure_is_from": "the Materials Project"}], "energy_above_that_mixture_meV_per_atom": 2}, "notes_on_the_results": {"notes": ["With a gap as narrow as this crystal's, r²SCAN+rVV10 can put the wrong valley lowest, as it does in Ge.", "Through its 6 S, Tl1 shares edges with 7 Tl and 5 Ti, and corners with 3 Tl (Tl–S–Tl 153 to 163°) and 3 Ti. Through its 6 S, Tl2 shares edges with 9 Tl and 3 Ti, and corners with 3 Tl (Tl–S–Tl 153 to 163°) and 3 Ti. Through its 6 S, Ti shares edges with 8 Tl and 4 Ti, and corners with 6 Tl.", "The strongest bonds, judged by their lengths, form layers, and the shortest contact between those is Tl–S at 3.39 Å.", "An estimate puts this formula's other structure higher. It rests on a stored DFT result in our DFT code's r²SCAN, shifted by a fit to the scale of our DFT code's r²SCAN+rVV10. Only the shift depends on a structure that a learned potential relaxed.", "No moments survive from a start with parallel spins.", "The band gap is indirect, from the zone-boundary point k = (0.5, 0, −0.5) to a point near k = (0.22, 0, 0.25). At their nearest, the two edges' k-points lie 0.30 Å⁻¹ apart. The least direct gap lies at the zone-boundary point k = (0.5, 0, −0.5). Here k is in the reciprocal axes of the conventional cell.", "Spin–orbit coupling changes the gap by at most a third, and on average narrows the direct gaps by under a third of the least one, so the bands are taken not to be inverted by it.", "In r²SCAN+rVV10, a gap as narrow as this crystal's is often half the real one, or less."]}, "run_times": {"relaxation_and_ground_state": ["The learned potential PET-MAD, first guess at the structure, which DFT may not use (12 atoms): 9 s on 4 vCPUs (Intel Xeon).", "Our DFT code, r²SCAN+rVV10 single point, 2 runs (12 atoms): 16 s (48 k-points) and 23 s (36 k-points, spin-polarised) on 4 vCPUs (Intel Xeon).", "Our DFT code, r²SCAN+rVV10 single point (12 atoms, 192 k-points): 4 s on 16 vCPUs (AMD EPYC).", "Our DFT code, r²SCAN+rVV10 relaxation, 2 runs (12 atoms): 10 s (72 k-points, 8 steps) and 11 s (140 k-points, 2 steps) on 16 vCPUs (Intel Xeon).", "Our DFT code, r²SCAN+rVV10 single point with band energies, 2 runs (12 atoms, 84 k-points): 9 s (bands at 21 k-points) and 13 s (bands at 142 k-points) on 16 vCPUs (Intel Xeon).", "Our DFT code, r²SCAN+rVV10+SOC single point with band energies, 2 runs (12 atoms, 48 k-points): 19 s (with a search for the band edges over many further k-points) and 21 s (bands at 15 k-points) on 16 vCPUs (Intel Xeon).", "Together these used 26 vCPU-minutes."]}}